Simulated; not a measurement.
{"material": "amorphous SiO₂/largely crystalline HfO₂ with an oxide layer of 75% Lu and 25% P", "family": "dipole layers between amorphous silica and largely crystalline hafnia", "design": {"dopant": "Lu", "codopant": "P", "share": 25}, "added_cations_1e14_per_cm2": {"Lu": 5.44, "P": 1.81}, "method": "Learned potentials made this structure. NEP89 quenched the two films, and PET-MAD relaxed them, and then, with every mass set to 25 u, melted the middle of the stack at 5000 K, held it at 3200 K for 4.5 ps, cooled it to 1400 K in 9 ps and then to 100 K, and relaxed it. r²SCAN at 500 eV (PAW, Γ point, dipole correction) then relaxed it for up to 12 steps, towards 0.12 eV/Å. Atoms tagged 0 stayed where the potentials put them, and those tagged 2 moved as one body. The undoped stacks' and crystalline oxides' values were calculated beforehand in the DFT code, with the same PAW files. A threshold shift is the vacuum step of a blank, which is the same stack with a layer of HfO₂, less this stack's. In trials with P alone, no chain of bonds joined the silica to the hafnia in 3 of 16 cells. The shift of such a cell is that of two separate faces with the oxide between them, and not of a bonded gate stack.", "check_against_measurements": "This method missed its check: for six elements, differences between mean shifts were 0.32 V off, where 0.25 was allowed and predicting no change gives 0.44. That supports a large change's direction, and not its size. The other quantities are unchecked. No measured shift was compared for Lu. No measured shift was compared for P.", "limits": "There is no silicon channel, gate metal or fixed charge, and the layer was put at the interface by hand. The potentials have no explicit long-range electrostatics. PET-MAD's energies favour large dipoles more than r²SCAN's do, so it probably exaggerates differences between layers. The slab's free faces can set its gap. The melt's height is fixed by an assumed volume for each oxide, which the added thickness mostly repeats.", "note": "This is one small glass. Its step scatters from glass to glass by 0.6 to 1.2 V, depending on the layer, so only the mean of many is a prediction. A state's shares are as the DFT code divides it among the atoms, and another division would give other shares.", "zero_of_the_shifts": "The blank only adds HfO₂ to HfO₂, which should shift nothing, yet its vacuum step lies 0.26 ± 0.05 V from that of the stack with no layer, for an unknown cause. So the zero of these shifts is unsure by about that much, and those from the blank were mostly more negative than the measured ones.", "threshold_shift_of_all_cells_V": {"mean": -0.301, "standard_error": 0.088, "cells": 125, "mean_from_the_stack_with_no_layer": -0.046}, "r2SCAN": {"vacuum_step_hafnia_less_silica_eV": -2.317, "slab_gap_eV": 3.671, "highest_filled_state_shares": {"Si": 0.0, "O": 0.88, "Hf": 0.02, "Lu": 0.09, "P": 0.0}, "lowest_empty_state_shares": {"Si": 0.0, "O": 0.42, "Hf": 0.58, "Lu": 0.0, "P": 0.0}, "threshold_shift_V": 0.404, "largest_force_left_eV_per_angstrom": 0.085, "dopants": {"Lu": {"effective_coordination_number": 4.87, "oxygen_bond_angstrom": 2.191, "share_of_its_oxygens_on_Si": 0.52, "share_of_its_oxygens_on_Hf": 0.48}, "P": {"effective_coordination_number": 3.97, "oxygen_bond_angstrom": 1.533, "share_of_its_oxygens_on_Si": 0.25, "share_of_its_oxygens_on_Hf": 0.25}}, "Si_O_Si_bridges": 39, "oxygens_on_one_Si": 18, "O_O_bonds": 0}, "structure_from_the_learned_potentials": {"cell_angstrom": [10.5, 10.5, 29.0], "elements": "Si Si O O O O Si Si O Si Si Si O O Si O O O O O Si Si Si O Si Si O O Si Si O Si O O O O O Si Si O O O O O O O O O O O Si O Si O O O Si O O O Si O O O O O O O O Si Si O O O O O O O O Hf Hf O Hf Hf O O Hf O O Hf Hf O O O Hf O O O O O O O Hf O O Hf Hf Hf Hf O O Hf Hf O O O Hf Hf O O O O O O Hf O O Hf Hf O O O O Hf O O Hf O O O Hf O Hf O O O Lu O O Lu Lu O P O Lu O O O O Lu O O Lu O P O", "tags": "0101000101110111110101010110000011101111000110111011010110100001100110101222221122222221122112121212111111122221122122211121221212122111112211111111111111111111111111", "positions_angstrom": [[0.085, 1.847, 6.161], [0.979, 8.053, 9.195], [5.733, 1.923, 8.823], [10.101, 3.544, 9.761], [9.48, 2.924, 5.53], [9.494, 8.159, 6.101], [8.336, 3.964, 6.156], [1.988, 8.24, 12.149], [6.788, 7.422, 5.871], [3.143, 3.303, 11.326], [6.964, 1.848, 9.922], [3.256, 0.312, 12.464], [6.843, 3.628, 5.582], [3.545, 7.732, 11.876], [4.638, 8.623, 11.074], [4.19, 4.083, 12.208], [6.124, 8.606, 11.694], [1.304, 7.188, 13.131], [8.656, 5.58, 6.052], [10.048, 4.611, 16.319], [0.212, 9.227, 6.452], [0.103, 3.662, 11.271], [4.4, 2.756, 8.428], [9.435, 4.591, 11.925], [8.275, 7.118, 6.533], [8.637, 7.197, 9.652], [1.318, 8.583, 10.688], [4.267, 8.167, 5.089], [3.259, 9.254, 5.84], [3.869, 7.798, 8.208], [1.657, 8.867, 5.728], [5.261, 3.991, 5.843], [1.13, 1.394, 14.159], [7.898, 5.945, 10.395], [4.216, 3.77, 17.406], [4.216, 2.88, 5.218], [4.128, 10.169, 11.258], [7.416, 9.548, 11.337], [9.336, 8.472, 15.856], [3.61, 3.201, 9.758], [1.594, 2.156, 5.612], [10.28, 0.24, 5.965], [2.362, 7.375, 8.636], [4.737, 8.108, 9.538], [2.077, 9.752, 12.806], [8.092, 7.309, 8.153], [8.383, 1.561, 9.19], [2.908, 1.795, 11.971], [7.223, 3.29, 10.732], [3.715, 9.208, 7.41], [7.84, 4.681, 11.442], [6.498, 5.96, 15.264], [5.203, 6.975, 5.768], [7.111, 4.956, 12.844], [8.313, 3.641, 7.737], [0.522, 3.876, 13.911], [2.698, 7.563, 16.839], [0.012, 2.103, 7.762], [8.313, 8.639, 10.325], [4.516, 6.73, 7.208], [3.172, 1.799, 5.889], [5.078, 5.465, 5.143], [3.427, 1.845, 7.5], [1.663, 4.048, 11.3], [10.255, 6.999, 9.463], [3.462, 0.288, 5.332], [4.916, 3.97, 7.455], [7.78, 8.905, 15.77], [6.808, 0.488, 10.799], [9.313, 2.744, 8.63], [3.242, 3.551, 16.052], [0.502, 9.185, 8.07], [2.921, 9.675, 20.283], [4.294, 4.351, 22.098], [1.817, 2.596, 23.856], [4.626, 6.101, 23.909], [9.876, 2.594, 23.91], [1.817, 6.098, 23.856], [6.357, 0.699, 14.857], [9.816, 6.258, 17.589], [3.183, 9.598, 22.383], [7.066, 9.599, 23.854], [5.771, 7.847, 23.484], [0.52, 4.343, 23.485], [4.294, 0.849, 22.099], [1.766, 7.848, 21.897], [0.519, 7.844, 23.484], [7.557, 0.886, 18.029], [7.8, 6.865, 17.838], [0.522, 0.844, 23.485], [8.434, 9.597, 22.382], [0.517, 2.569, 19.598], [8.227, 6.111, 20.307], [9.546, 0.845, 22.098], [4.135, 4.31, 19.336], [7.016, 7.844, 21.897], [2.424, 0.563, 18.028], [1.817, 9.596, 23.856], [0.334, 9.966, 19.692], [7.068, 6.1, 23.857], [9.787, 8.567, 17.48], [5.678, 8.431, 18.243], [7.505, 4.292, 19.413], [5.786, 3.02, 19.528], [7.418, 3.886, 17.508], [1.417, 8.282, 19.909], [0.982, 4.727, 19.993], [3.182, 6.1, 22.383], [5.769, 0.847, 23.485], [4.625, 9.597, 23.909], [7.064, 2.596, 23.854], [3.995, 9.75, 18.208], [9.196, 10.262, 18.455], [9.877, 6.095, 23.907], [1.766, 4.347, 21.9], [2.751, 7.995, 18.453], [8.433, 2.594, 22.384], [8.433, 6.095, 22.382], [4.623, 2.6, 23.911], [7.987, 9.579, 20.015], [1.865, 4.348, 18.335], [2.983, 4.878, 15.154], [9.544, 4.343, 22.099], [8.218, 2.57, 20.284], [3.183, 2.599, 22.382], [7.016, 0.846, 21.898], [3.128, 2.688, 20.262], [5.768, 4.348, 23.486], [0.284, 3.128, 17.553], [7.013, 4.349, 21.9], [9.695, 4.552, 18.805], [1.766, 0.849, 21.898], [9.544, 7.846, 22.095], [6.862, 7.433, 19.616], [0.367, 6.659, 19.395], [5.741, 5.7, 19.494], [6.702, 1.177, 19.828], [1.887, 2.669, 16.37], [4.295, 7.849, 22.096], [9.876, 9.595, 23.909], [1.852, 1.119, 19.82], [2.888, 5.765, 20.273], [6.116, 7.53, 16.319], [4.994, 0.41, 19.354], [4.641, 0.308, 16.472], [6.779, 3.287, 14.889], [1.443, 0.341, 15.989], [9.268, 2.208, 14.363], [1.343, 6.703, 16.641], [8.191, 4.682, 14.859], [5.176, 4.454, 13.985], [9.522, 6.907, 15.481], [5.077, 10.389, 15.034], [4.34, 2.765, 15.177], [6.046, 2.461, 16.622], [8.287, 9.867, 12.623], [10.277, 1.131, 17.323], [2.604, 9.06, 16.224], [10.46, 2.242, 12.128], [1.112, 5.779, 14.65], [4.058, 0.327, 13.949], [4.157, 6.958, 16.544], [8.366, 0.239, 14.393], [5.282, 8.888, 14.972], [0.14, 2.42, 13.686], [10.154, 9.674, 15.169]]}, "structure_after_r2SCAN": {"cell_angstrom": [10.5, 10.5, 29.0], "elements": "Si Si O O O O Si Si O Si Si Si O O Si O O O O O Si Si Si O Si Si O O Si Si O Si O O O O O Si Si O O O O O O O O O O O Si O Si O O O Si O O O Si O O O O O O O O Si Si O O O O O O O O Hf Hf O Hf Hf O O Hf O O Hf Hf O O O Hf O O O O O O O Hf O O Hf Hf Hf Hf O O Hf Hf O O O Hf Hf O O O O O O Hf O O Hf Hf O O O O Hf O O Hf O O O Hf O Hf O O O Lu O O Lu Lu O P O Lu O O O O Lu O O Lu O P O", "tags": "0101000101110111110101010110000011101111000110111011010110100001100110101222221122222221122112121212111111122221122122211121221212122111112211111111111111111111111111", "positions_angstrom": [[0.085, 1.847, 6.161], [0.986, 8.068, 9.187], [5.733, 1.923, 8.823], [10.049, 3.638, 9.722], [9.48, 2.924, 5.53], [9.494, 8.159, 6.101], [8.336, 3.964, 6.156], [1.957, 8.352, 12.117], [6.788, 7.422, 5.871], [3.094, 3.399, 11.266], [6.961, 1.854, 9.912], [3.221, 0.415, 12.379], [6.843, 3.628, 5.582], [3.51, 7.821, 11.893], [4.611, 8.68, 11.062], [4.108, 4.194, 12.174], [6.088, 8.643, 11.708], [1.214, 7.322, 13.078], [8.656, 5.58, 6.052], [9.964, 4.804, 16.195], [0.212, 9.227, 6.452], [0.07, 3.774, 11.217], [4.4, 2.756, 8.428], [9.37, 4.653, 11.911], [8.275, 7.118, 6.533], [8.638, 7.23, 9.645], [1.324, 8.675, 10.646], [4.267, 8.167, 5.089], [3.259, 9.254, 5.84], [3.869, 7.798, 8.208], [1.657, 8.867, 5.728], [5.261, 3.991, 5.843], [1.101, 1.53, 14.088], [7.868, 5.965, 10.322], [4.137, 3.926, 17.346], [4.216, 2.88, 5.218], [4.107, 10.236, 11.203], [7.388, 9.567, 11.344], [9.29, 8.664, 15.772], [3.614, 3.266, 9.729], [1.594, 2.156, 5.612], [10.28, 0.24, 5.965], [2.362, 7.375, 8.636], [4.725, 8.123, 9.544], [2.05, 9.865, 12.764], [8.092, 7.309, 8.153], [8.397, 1.567, 9.218], [2.848, 1.888, 11.882], [7.198, 3.304, 10.717], [3.715, 9.208, 7.41], [7.787, 4.722, 11.36], [6.479, 6.183, 15.132], [5.203, 6.975, 5.768], [7.021, 5.066, 12.725], [8.313, 3.641, 7.737], [0.576, 4.013, 13.795], [2.65, 7.737, 16.756], [0.012, 2.103, 7.762], [8.297, 8.654, 10.348], [4.516, 6.73, 7.208], [3.172, 1.799, 5.889], [5.078, 5.465, 5.143], [3.427, 1.845, 7.5], [1.627, 4.162, 11.202], [10.258, 7.027, 9.495], [3.462, 0.288, 5.332], [4.916, 3.97, 7.455], [7.741, 9.134, 15.744], [6.792, 0.503, 10.795], [9.313, 2.744, 8.63], [3.185, 3.726, 15.979], [0.502, 9.185, 8.07], [2.812, 9.88, 20.202], [4.154, 4.576, 22.007], [1.678, 2.821, 23.764], [4.487, 6.326, 23.818], [9.736, 2.818, 23.819], [1.678, 6.323, 23.765], [6.309, 0.888, 14.798], [9.728, 6.452, 17.492], [3.044, 9.822, 22.291], [6.926, 9.824, 23.763], [5.632, 8.072, 23.393], [0.38, 4.568, 23.394], [4.154, 1.074, 22.008], [1.626, 8.073, 21.806], [0.379, 8.069, 23.393], [7.445, 1.092, 17.926], [7.7, 7.061, 17.753], [0.382, 1.069, 23.394], [8.295, 9.822, 22.291], [0.411, 2.746, 19.457], [8.123, 6.331, 20.222], [9.406, 1.07, 22.006], [4.034, 4.51, 19.257], [6.877, 8.069, 21.806], [2.328, 0.735, 17.938], [1.678, 9.821, 23.764], [0.23, 10.159, 19.579], [6.928, 6.324, 23.766], [9.731, 8.739, 17.401], [5.609, 8.662, 18.158], [7.396, 4.501, 19.348], [5.663, 3.238, 19.52], [7.291, 4.066, 17.483], [1.323, 8.476, 19.795], [0.874, 4.917, 19.88], [3.043, 6.325, 22.292], [5.629, 1.072, 23.394], [4.486, 9.822, 23.818], [6.924, 2.821, 23.763], [3.928, 9.948, 18.11], [9.091, 10.454, 18.333], [9.737, 6.32, 23.816], [1.626, 4.572, 21.808], [2.679, 8.2, 18.364], [8.293, 2.819, 22.292], [8.294, 6.32, 22.291], [4.484, 2.825, 23.82], [7.898, 9.852, 19.948], [1.764, 4.553, 18.235], [2.957, 5.07, 15.102], [9.404, 4.568, 22.008], [8.112, 2.777, 20.202], [3.044, 2.824, 22.291], [6.876, 1.071, 21.807], [2.981, 2.913, 20.179], [5.629, 4.573, 23.395], [0.182, 3.316, 17.433], [6.874, 4.573, 21.808], [9.598, 4.748, 18.698], [1.627, 1.074, 21.806], [9.405, 8.071, 22.004], [6.741, 7.625, 19.52], [0.273, 6.857, 19.292], [5.622, 5.923, 19.412], [6.601, 1.379, 19.734], [1.817, 2.865, 16.293], [4.155, 8.074, 22.005], [9.736, 9.819, 23.818], [1.749, 1.309, 19.718], [2.769, 5.983, 20.19], [6.081, 7.709, 16.228], [4.876, 0.654, 19.256], [4.556, 0.5, 16.378], [6.752, 3.493, 14.841], [1.383, 0.503, 15.912], [9.255, 2.422, 14.273], [1.293, 6.877, 16.574], [8.169, 4.882, 14.64], [5.12, 4.641, 13.911], [9.457, 7.102, 15.39], [5.027, 10.571, 14.954], [4.281, 2.939, 15.105], [6.0, 2.626, 16.537], [8.232, 9.917, 12.647], [10.165, 1.314, 17.205], [2.554, 9.225, 16.125], [10.447, 2.346, 12.056], [1.065, 5.925, 14.599], [4.037, 0.501, 13.851], [4.12, 7.142, 16.49], [8.329, 0.441, 14.333], [5.245, 9.075, 14.902], [0.14, 2.571, 13.601], [10.122, 9.854, 15.091]]}, "run_times": ["melt and quench of 2 cells with the learned potential PET-MAD, 64 runs (166 atoms): 4,031 to 7,036 s each on 4 vCPUs (AMD EPYC).", "r²SCAN relaxation, 126 runs (166 atoms): 109 to 1,159 s each on 16 vCPUs (AMD EPYC, Intel Xeon).", "HSE06 single point, 4 runs (166 atoms): 487 to 1,197 s each on 16 vCPUs (AMD EPYC, Intel Xeon)."]}